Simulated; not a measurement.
{"material": "amorphous Si₂₁Te₇₉", "family": "selector and phase-change alloys", "design": {"base": "Te", "second": "Si", "second_percent": 21, "third": null, "third_percent": 0, "fourth": null, "fourth_percent": 0}, "nominal_atomic_percent": {"Si": 21.0, "Te": 79.0}, "method": "A learned potential (a NEP) cooled 6 melts of about 100 atoms (starting temperature 1200 K) at 0.7 K/ps, under 0.3 GPa, and another, PET-MAD, annealed them. r²SCAN+rVV10 then relaxed each glass's atoms and volume at 0 K. The melts were cooled under a load, which was chosen to bring six trial glasses near their measured densities. So fast a quench leaves more disorder than a real glass has, and the composition may really crystallise or unmix. VASP then calculated the cells in r²SCAN+rVV10 at one k-point, without spin. A cell counts as relaxed if no force is over 0.15 eV/Å. A learned potential proposes how the ions follow a strain or a field, and directions in which it slides are pinned. That can leave one cell's modulus a fifth too high. The moduli are Voigt's averages, an upper bound. Neighbours are counted within 0.4 Å of the sum of their covalent radii but not across four-membered rings, and their means are over the atoms. The mean bond length averages each kind of bond's median. The formation energy is from the elements' crystals and molecules, whose runs had their own cutoff and k-meshes, with no correction. The electrons' responses are plain r²SCAN's. The spectrum is of independent electrons on a finer mesh, with the empty bands raised by HSE06's shift. Tauc's line is fitted where α is 100,000 to 400,000 per cm. The index is at 1550 nm, from that spectrum alone. The index leaves out the defects' absorption, below the Tauc gap or under 0.25 eV in r²SCAN. A nearly gapless cell's index can be a fifth from the others'.", "check_against_measurements": {"summary": "Against measurements on chalcogenide films and glasses, this method's mean error, and its root-mean-square error in a change, were: density 3% low and 4% (32 cases, and 1 with no value); Young's modulus 14% low and 20% (32 cases); index 7% high and 11% (18 cases); dielectric constant κ 4% high and 24% (8 cases, and 2 with no value); Tauc gap 22% low and 29% (27 cases). Over amorphous materials of all sorts, they were 1% high and 2% for 50 bond lengths, and 1% high and 13% for 53 coordination numbers. Between like materials the Tauc gap did no better than predicting no change. There were too few cases to judge dielectric constant κ. No formation energy or thermal conductivity was compared.", "properties": {"density": {"bar": "met", "least_change_taken_as_resolved": "10%"}, "Young's modulus": {"bar": "missed, with an error in a change of 20%, against a bar of 13% and 44% for predicting no change", "least_change_taken_as_resolved": "22%"}, "refractive index": {"bar": "missed, with an error in a change of 11%, against a bar of 3.5% and 22% for predicting no change", "least_change_taken_as_resolved": "13%"}, "mean bond length": {"bar": "missed, with an error in a change of 2.7% among films, against a bar of 2% and 22% for predicting no change", "least_change_taken_as_resolved": "4%"}, "mean coordination number": {"bar": "missed, with an error in a change of 13% (15% among films), against a bar of 10% and 69% for predicting no change", "least_change_taken_as_resolved": "17%"}}, "failed": {"Tauc gap, between like materials": "an error in a change of 29%, against a bar of 9% and 24% for predicting no change"}}, "remarks": ["Tauc's line is fitted to the cells' mean r²SCAN spectrum of independent electrons, raised by that much, where α is 100,000 to 400,000 cm⁻¹."], "density_g_per_cm3": {"mean": 4.901, "standard_error": 0.011, "cells": 6}, "youngs_modulus_gpa": {"mean": 17.502, "standard_error": 0.315, "cells": 6}, "refractive_index": {"mean": 3.584, "standard_error": 0.05, "cells": 4}, "static_dielectric_constant": {"mean": 19.282, "standard_error": 1.427, "cells": 2}, "tauc_gap_ev": {"mean": 0.889, "standard_error": 0.03, "cells": 4}, "mean_coordination": {"mean": 2.497, "standard_error": 0.019, "cells": 6}, "mean_bond_length_angstrom": {"mean": 2.633, "standard_error": 0.003, "cells": 6}, "formation_energy_ev_per_atom": {"mean": 0.047, "standard_error": 0.001, "cells": 6}, "reuss_lower_bound_on_youngs_modulus_gpa": 16.144, "neighbours": {"Si": {"Si": {"number": 0.206, "median_distance_angstrom": 2.35}, "Te": {"number": 3.794, "median_distance_angstrom": 2.537}}, "Te": {"Si": {"number": 1.008, "median_distance_angstrom": 2.537}, "Te": {"number": 1.089, "median_distance_angstrom": 2.824}}}, "spectrum": {"note": "Near and below the gap it includes the defect states that so fast a quench leaves.", "photon_energy_ev": [0.4, 0.9, 1.4, 1.9, 2.4, 2.9, 3.4, 3.9], "epsilon_2": [0.0, 1.486, 4.304, 9.088, 11.605, 11.945, 10.294, 8.653]}, "notes_on_the_results": {"remarks": ["Cell 2 gave no response to a field. Its gap in r²SCAN is under 0.25 eV, which is too narrow for a finite field.", "Cell 3 gave no response to a field. The electrons didn't reach self-consistency.", "HSE06's highest filled and lowest empty levels at Γ, which may be a defect's, lie 0.60, 0.32, 0.89, 1.14 eV apart in the cells. It puts the six levels on each side of the gap 0.36 eV further apart, on average, than r²SCAN does.", "The cells' own indices are 3.649, 3.510, 3.688, 3.485, and those cells' mean density is 4.892 g/cm³."]}, "run_times": ["melt and quench on a learned NEP in LAMMPS, and an anneal on PET-MAD-S 1.6, 6 runs (100 atoms): 992 to 1,423 s each on 4 vCPUs (AMD EPYC, Intel Xeon).", "r²SCAN+rVV10 relaxation in VASP, 6 runs (100 atoms): 396 to 2,559 s each on 16 vCPUs (AMD EPYC, Intel Xeon).", "r²SCAN response to a field in VASP, 2 runs (100 atoms): 2,568 to 2,966 s each on 16 vCPUs (AMD EPYC, Intel Xeon).", "r²SCAN+rVV10 force constants in VASP, 2 runs (100 atoms): 705 to 1,020 s each on 16 vCPUs (AMD EPYC, Intel Xeon).", "r²SCAN+rVV10 elastic constants in VASP, 6 runs (100 atoms): 931 to 1,253 s each on 16 vCPUs (AMD EPYC, Intel Xeon).", "HSE06 levels in VASP, 4 runs (100 atoms): 154 to 208 s each on 16 vCPUs (AMD EPYC).", "r²SCAN optical spectrum in VASP, 4 runs (100 atoms): 598 to 1,017 s each on 16 vCPUs (AMD EPYC, Intel Xeon).", "r²SCAN response to a field in VASP, with no result, 2 runs: 98 to 6,833 s each on 16 vCPUs (AMD EPYC)."]}